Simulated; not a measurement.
{"formula": "C11H16N2O6Zn", "space_group": "P1", "property": "relaxed structure and formation energy", "method": {"name": "r²SCAN+rVV10", "program": "dft", "known_error": "On molecular and organic crystals with hydrogen in our tests, none with a Hubbard U, it put 14 formation energies 0.1 eV per atom below their measured enthalpies, and made volumes 5% too small, on average. Its competing phases and elements may have used one too. Put on one zero, their energies agreed within 0.13 meV per atom in nine of ten, but about one magnetic run in fifty ended in another state."}, "notes": ["The hull is built from a list of measured and predicted phases of these elements, in the same method. Most of those were relaxed by a learned potential and then loosely by DFT, which in a few left the potential's cell as it was.", "The formation energy leaves out zero-point energy, which matters with so much hydrogen, and in our tests those of compounds rich in N–H bonds lay 0.06 to 0.19 eV per atom below their measured enthalpies.", "An organic compound can lie far above the hull and still keep, since its bonds change only over high barriers.", "The groups are judged by their atoms' distances, and leave out bonds to metals.", "A label such as N1 counts that element's sites, in the structure's order.", "The formation energy is relative to N₂ molecules, H₂ molecules, hcp Zn, graphite and O₂ molecules.", "Our list of phases has no other structure of this formula, so none was compared.", "The gap in r²SCAN+rVV10 is typically 20 to 30% too narrow, by our tests."], "values": {"formation_energy_eV_per_atom": -0.493, "energy_above_hull_meV_per_atom": 128, "cohesive_energy_eV_per_atom": 4.68, "band_gap_eV": 4.08, "gap_is_direct": false, "least_direct_gap_eV": 4.11, "density_g_per_cm3": 1.81, "volume_Å3_per_atom": 8.6, "magnetic_order": "none", "covalent_groups_of_non_metals_per_formula_unit": {"C11H12N2O4": 1, "H2O": 2}, "dimensions_of_bonding": 1, "is_polar": true, "nearest_neighbours_Å": {"H–O": 0.98, "N–H": 1.03, "H–C": 1.08, "C–O": 1.25, "N–C": 1.34, "C–C": 1.38, "Zn–O": 1.96}, "neighbours": {"N1": "1 H at 1.03 Å, 2 C at 1.48 Å (C–N–C 107°) and 1 Zn at 2.10 Å", "N2": "2 C at 1.34 Å (118° apart)", "H1, H3, H4, H5, H6, H7, H10, H11, H12, H13 and H16": "1 C at 1.08 to 1.10 Å", "H2": "1 O at 1.02 Å, facing 1 N at 1.62 Å (O–H···N 179°)", "H8, H9 and H14": "1 O at 0.98 to 1.00 Å, facing 1 O at 1.60 to 1.70 Å (O–H···O 158 to 175°)", "H15": "1 N at 1.03 Å, facing 1 O at 1.88 Å (N–H···O 177°)", "Zn": "4 O at 1.96 to 2.12 Å and 1 N at 2.10 Å", "C1": "2 H at 1.09 and 1.10 Å (107° apart), 1 N at 1.48 Å and 1 C at 1.49 Å (N–C–C 116°)", "C2": "1 H at 1.10 Å, 1 N at 1.48 Å and 2 C at 1.53 Å", "C3 and C7": "2 H at 1.09 to 1.10 Å (105 to 107° apart) and 2 C at 1.51 to 1.53 Å (C–C–C 111 to 116°)", "C4 and C9": "1 H at 1.09 Å, 1 N at 1.34 Å and 1 C at 1.38 to 1.39 Å (N–C–C 123°)", "C5 and C8": "2 O at 1.25 to 1.28 Å (124 to 125° apart) and 1 C at 1.51 to 1.53 Å", "C6 and C11": "1 H at 1.08 Å and 2 C at 1.38 to 1.40 Å (C–C–C 119°)", "C10": "3 C (1 at 1.39, 1 at 1.40 and 1 at 1.49 Å)", "O1 and O5": "1 C at 1.27 to 1.28 Å and 1 Zn at 1.96 to 2.12 Å (C–O–Zn 115 to 126°)", "O2 and O4": "1 C at 1.25 Å", "O3 and O6": "2 H at 0.98 to 1.02 Å (108° apart) and 1 Zn at 2.00 to 2.09 Å"}, "lowest_mixture_of_other_formulas": [{"formula": "NH3·H2O", "space_group": "Pbca", "share_of_atoms": 0.389, "formation_energy_eV_per_atom": -0.675}, {"formula": "C", "share_of_atoms": 0.306}, {"formula": "H2O", "space_group": "R-3", "share_of_atoms": 0.25, "formation_energy_eV_per_atom": -1.067, "structure_is_from": "the Materials Project"}, {"formula": "ZnO", "space_group": "P6_3mc", "share_of_atoms": 0.056, "formation_energy_eV_per_atom": -1.665, "structure_is_from": "the Materials Project"}], "energy_above_that_mixture_meV_per_atom": 128}, "measured": ["Measured at an unlisted temperature: a = 6.188 Å, b = 7.207 Å, c = 8.726 Å, α = 102.04°, β = 104.12° and γ = 113.84° (Yang et al., CrystEngComm, 2011; COD 7205485). The relaxed volume is 4.4% smaller. In the measured cell, the relaxed fractional coordinates put every atom within 0.27 Å of its measured place.", "Measured: volume 9.00 Å³/atom (296 K, diffraction)."], "structure": {"cell": {"a": 6.108, "b": 6.914, "c": 8.677, "alpha": 101.89, "beta": 104.39, "gamma": 112.24}, "sites": [["N", "1a", -0.0018, 0.0041, 0], ["N", "1a", 0.3488, 0.6954, 0.3934], ["H", "1a", 0.0405, 0.2438, 0.8786], ["H", "1a", 0.113, 0.57, 0.2154], ["H", "1a", 0.1634, 0.0605, 0.8185], ["H", "1a", 0.1299, 0.6432, 0.5428], ["H", "1a", 0.1507, 0.2295, 0.3344], ["H", "1a", 0.1828, -0.0161, 0.3172], ["H", "1a", 0.3468, 0.2976, 0.1199], ["H", "1a", 0.4494, 0.6494, 0.9764], ["H", "1a", 0.4438, 0.4433, 0.8469], ["H", "1a", 0.4912, 0.8565, 0.8123], ["H", "1a", 0.598, 0.7632, 0.2665], ["H", "1a", 0.6519, 0.1971, 0.4224], ["H", "1a", 0.6343, 0.436, 0.4053], ["H", "1a", 0.8255, 0.3774, 0.1152], ["H", "1a", 0.8781, 0.047, 0.047], ["H", "1a", 0.9843, 0.9833, 0.5288], ["Zn", "1a", 0.8973, 0.6668, 0.9552], ["C", "1a", 0.0028, 0.0694, 0.8477], ["C", "1a", 0.2594, 0.1303, 0.1265], ["C", "1a", 0.2671, 0.1494, 0.307], ["C", "1a", 0.3218, 0.7217, 0.5435], ["C", "1a", 0.414, 0.0128, 0.0811], ["C", "1a", 0.5257, 0.8408, 0.6951], ["C", "1a", 0.5385, 0.2856, 0.4332], ["C", "1a", 0.5675, 0.3587, 0.6169], ["C", "1a", 0.5835, 0.7883, 0.3906], ["C", "1a", 0.7698, 0.9348, 0.6924], ["C", "1a", 0.7973, 0.908, 0.5356], ["O", "1a", 0.2934, 0.8041, 0.0074], ["O", "1a", 0.3779, 0.2915, 0.6587], ["O", "1a", 0.5334, 0.5532, 0.9646], ["O", "1a", 0.6474, 0.1225, 0.1212], ["O", "1a", 0.795, 0.4906, 0.7182], ["O", "1a", 0.9667, 0.4939, 0.1023]], "relaxed_in": "r²SCAN+rVV10", "before_relaxation": {"source": "a measured one from the Crystallography Open Database", "space_group": "P1", "cell": {"a": 6.188, "b": 7.207, "c": 8.726, "alpha": 102.04, "beta": 104.12, "gamma": 113.84}, "sites": [["N", "1a", 0, 0, 0], ["N", "1a", 0.3498, 0.6886, 0.393], ["H", "1a", 0.0303, 0.2151, 0.8799], ["H", "1a", 0.0841, 0.5714, 0.2002], ["H", "1a", 0.1475, 0.0693, 0.824], ["H", "1a", 0.1612, 0.6629, 0.5424], ["H", "1a", 0.1711, 0.2135, 0.3329], ["H", "1a", 0.1958, 0.0022, 0.314], ["H", "1a", 0.3418, 0.2717, 0.1205], ["H", "1a", 0.4368, 0.6498, 0.962], ["H", "1a", 0.4626, 0.4749, 0.8487], ["H", "1a", 0.4979, 0.8642, 0.7934], ["H", "1a", 0.6057, 0.7552, 0.2904], ["H", "1a", 0.6291, 0.1926, 0.4259], ["H", "1a", 0.6319, 0.404, 0.4051], ["H", "1a", 0.8131, 0.3973, 0.1158], ["H", "1a", 0.8821, 0.023, 0.0369], ["H", "1a", 0.9586, 0.9527, 0.5331], ["Zn", "1a", 0.8942, 0.6692, 0.9531], ["C", "1a", 0.0032, 0.068, 0.8499], ["C", "1a", 0.2643, 0.1263, 0.1265], ["C", "1a", 0.2709, 0.1455, 0.3066], ["C", "1a", 0.3245, 0.7231, 0.5407], ["C", "1a", 0.4144, 0.0131, 0.0803], ["C", "1a", 0.5259, 0.8429, 0.6927], ["C", "1a", 0.5439, 0.2793, 0.4347], ["C", "1a", 0.5675, 0.3578, 0.6163], ["C", "1a", 0.5842, 0.7759, 0.3933], ["C", "1a", 0.7682, 0.9301, 0.6927], ["C", "1a", 0.7975, 0.8957, 0.5385], ["O", "1a", 0.2913, 0.8082, 0.0121], ["O", "1a", 0.3771, 0.2934, 0.6539], ["O", "1a", 0.5248, 0.5655, 0.957], ["O", "1a", 0.6442, 0.1225, 0.1115], ["O", "1a", 0.7948, 0.4934, 0.7195], ["O", "1a", 0.9438, 0.5149, 0.1121]]}}, "notes_on_the_results": {"notes": ["DFT reaches this structure both by itself and after a learned potential has taken the relaxation's first steps. No distortion of lower symmetry was looked for, except any that an order of spins or orbitals brings, so the crystal may be unstable against one.", "The strongest bonds, judged by their lengths, form chains, and the shortest contact between those is N–H at 1.62 Å. Between atoms other than H it is N–O at 2.63 Å.", "No moments survive from a start with parallel spins.", "The band gap is indirect, from the zone-boundary point k = (0.5, 0, 0) to the zone-boundary point k = (0.5, −0.5, 0). The least direct gap lies at the zone-boundary point k = (0.5, −0.5, 0). Here k is in the reciprocal axes of the conventional cell."]}, "run_times": {"relaxation_and_ground_state": ["The learned potential PET-MAD, first guess at the structure, which DFT may not use (36 atoms): 21 s on 4 vCPUs (Intel Xeon).", "r²SCAN+rVV10 single point, 2 runs (36 atoms, 36 k-points, spin-polarised): 16 to 17 s each on 16 vCPUs (AMD EPYC).", "r²SCAN+rVV10 relaxation, 4 runs (36 atoms): from 12 s (24 k-points, 6 steps) to 31 s (36 k-points, 12 steps) on 16 vCPUs (AMD EPYC), summing to 90 s.", "r²SCAN+rVV10 single point with band energies, 3 runs (36 atoms, 40 k-points): from 10 s (bands at 15 k-points) to 24 s (bands at 155 k-points) on 16 vCPUs (AMD EPYC), summing to 56 s.", "Together these used 49 vCPU-minutes."]}}